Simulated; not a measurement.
{"formula": "SrCuAs", "space_group": "P6_3/mmc", "property": "point defect", "of": {"defect": "Gd on Sr's site"}, "method": {"name": "r²SCAN supercell at one k-point, searched from several starting structures in PBEsol, relaxed in VASP, given its energies by single points in our DFT code, corrected for its size, and set against HSE06's band edges, with the 4f electrons of Gd held in the core, as many as Gd³⁺ has, but only in VASP", "program": "VASP 6.6.1 for the supercells' structures, with our DFT code for their energies, our DFT code for the band edges and the permittivity, and pydefect 0.10.1 for the correction", "known_error": "This sort of defect wasn't checked systematically, but donors' levels deeper than 0.1 eV were 0.4 eV from measured ones on average, and anion vacancies' 0.6 eV; any level at which the 4f shell of Gd gains or loses an electron is missing, and so is any charge that needs one; formation energies were 0.5 eV off for Schottky and Frenkel pairs, nearly all in halides, and a like calculation of neutral oxygen vacancies was 0.8 eV off. All those tests but the oxygen vacancies' had VASP's energies for the supercells, and not our DFT code's. The cells weren't relaxed again in our DFT code, which would usually change the energies only slightly."}, "notes": ["Charges from +1 to −1 were calculated, in a supercell of 48 atoms whose images lie 11.2 Å apart. There, at one mean-value k-point, away from Γ, VASP relaxed eleven defect structures with PBEsol, and then, with r²SCAN, the best at each charge that the defect held. A relaxation stops, often at its first step in the second functional, once it is predicted to gain under 4 meV more in the first or 8 meV in the second, and that gain is counted. One that runs out of steps may have up to 50 meV left. The size correction (after Kumagai and Oba) uses a static permittivity of 16.5 to 19.2 by axis."], "caution": "Some of these results are doubtful; see the notes after them.", "values": {"host_band_gap_eV": 0.54, "stable_charges": [1, 0], "further_charges_may_be_stable": true, "transition_levels": [{"charges": "+1/0", "above_valence_band_eV": 0.42, "below_conduction_band_eV": 0.12, "kind": "probably a shallow donor"}], "formation_energy_with_fermi_level_at_valence_band_top_eV": {"+1": 0.79, "0": 1.21}, "formation_energy_with_fermi_level_in_mid_gap_eV": 1.06, "growth_for_these_energies": {"favours_the_defect": "most", "chemical_potentials_from_elements_at_0_K_eV": {"Gd": -1.73, "Sr": -1.07}, "in_equilibrium_with": ["elemental Cu", "solid GdAs from the Materials Project"]}, "unpaired_electrons_outside_4f_shells": {"+1": 0, "0": 1}}, "structure": {"cell": {"a": 4.248, "c": 8.566}, "sites": [["Sr", "2a", 0, 0, 0], ["Cu", "2c", "1/3", "2/3", 0.25], ["As", "2d", "1/3", "2/3", 0.75]], "relaxed_in": "r²SCAN", "starting_structure": "a calculated one from the Materials Project"}, "ground_state": {"method": "r²SCAN", "program": "our DFT code", "energy_above_hull_meV_per_atom": 0, "magnetic_order": "none"}, "notes_on_the_results": {"notes": ["Aligned by the mean electrostatic potential, HSE06's valence-band top lies 0.31 eV below r²SCAN's, and its conduction-band bottom 0.13 eV above r²SCAN's, whose gap is 0.10 eV with the supercell's settings. Unless it is said below, a deep level stays put while those edges move, so its depth changes by that edge's shift.", "The formation energies and levels are from single points in our DFT code with r²SCAN, at the same k-point, on the structures that VASP relaxed: the perfect cell's and the defect's at charges of +1, 0 and −1. The elements' energies are our DFT code's too, as the chemical potentials are. The structures, the spins and the orbitals that decide which states count are VASP's. So are r²SCAN's own gap and band edges above. In our DFT code, Gd's seven 4f electrons are in the valence, with their spins parallel to any others.", "At a charge of 0 the electron has a wide orbital made of the band's own states, so that electron's energy is counted from the conduction-band bottom, and moves with it from r²SCAN to HSE06.", "At a charge of +1, it has 6 As at 3.15 Å, 6 Cu at 3.19 Å and 8 Sr at 4.25 to 4.28 Å, where Sr had 6 Cu at 3.26 Å, 6 As at 3.26 Å and 8 Sr at 4.25 to 4.28 Å. At a charge of 0, with one unpaired electron and 36% of the atoms' spin on one Gd, it has 6 As at 3.18 Å, 6 Cu at 3.19 Å and 8 Sr at 4.26 Å, where Sr had 6 Cu at 3.26 Å, 6 As at 3.26 Å and 8 Sr at 4.25 to 4.28 Å.", "In VASP the 4f electrons of Gd are held in the core, so any band edge, level or trapping that they would bring is left out. At a charge of −1 the extra electrons spread widely from each of the search's usual starting structures that settled in PBEsol, whose conduction band lies too low. So four distorted starting structures were relaxed again at a k-point where that band lies 0.17 eV higher. None gave a settled structure with those electrons localised in the gap. A DX centre isn't ruled out.", "With the Fermi level at the valence-band top, the formation energy is 1.83 eV at a charge of −1. By these runs that charge is never stable, and in a larger cell the defect may not keep it.", "The level (+1/0) is probably shallow, since nearly all of its depth is the correction for the cell's size. Only the nearest neighbours are listed, so longer bonds may be left out.", "The remaining notes are on the crystal's structure and ground state.", "In r²SCAN, a gap as narrow as this crystal's is often half the real one, or less."]}, "run_times": {"this_property": ["Our DFT code, r²SCAN single point, 5 runs: from 6 s (6 atoms, 81 k-points) to 2.7 min (48 atoms, 1 k-point, spin-polarised) on 4 vCPUs, summing to 6.0 min.", "Our DFT code, HSE06 single point with band energies, 2 runs (6 atoms, 196 k-points): 44 s (bands at 3 k-points) and 57 s (bands at 1 k-point) on 16 vCPUs (AMD EPYC).", "Our DFT code, r²SCAN single point with band energies (6 atoms, 196 k-points, bands at 4 k-points): 8 s on 4 vCPUs (AMD EPYC).", "Our DFT code, r²SCAN DFPT Γ-point phonons, permittivity and Born charges with their ground state (6 atoms, 405 k-points, further k-points of its own for the field's response): 66 s on 16 vCPUs (AMD EPYC).", "pydefect, finite-size charge corrections, 12 runs: 2 to 3 s each on 4 vCPUs, summing to 25 s.", "Its runs, timed or not, include those on the perfect crystal, and any on an element, but not those behind its hull of competing phases."]}}